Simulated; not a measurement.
{"formula": "Sc2Pd3Cu2", "space_group": "C2/m", "property": "optical response and colour of a metal", "method": {"name": "r²SCAN", "program": "dft", "known_error": "In our tests on 21 metals, its reflectance near 633 nm missed the measured one by 4 percentage points in the median, but by 19 to 28 in copper, TiN and AuAl₂, and in an earlier test by 38 in VN."}, "notes": ["The spectrum is that of independent particles, without local fields or spin–orbit coupling. The free electrons' damping isn't calculated, but taken as 0.1 eV. The transitions between bands are smeared by 0.1 eV, and their lifetimes, which would smooth peaks and dips, are left out.", "A reflectance is a flat surface's at normal incidence, and the colour is that of its mirror reflection in daylight. They and ε are means over polarisations. The film is free-standing and has that mean ε, and the sunlight is AM1.5G. The sphere is far smaller than the wavelength, and a value for a range is a mean over photon energy.", "r²SCAN puts the filled d bands of Cu too high, so any transitions from them begin too low, in a true metal by some tenths of an eV.", "The lowest plasmon is taken as the first energy at which ε₁ rises through zero with an ε₂ under 2, or under 5 if that zero is sharp. The strongest peak of energy loss can lie far higher. Over 8 eV ε₁ often grazes zero, so the plasmon can be many eV wide, and another zero could have counted. Its energy hasn't been tested against measurement."], "structure": {"cell": {"a": 9.005, "b": 3.957, "c": 6.075, "beta": 94.55}, "sites": [["Sc", "4i", 0.4122, 0, 0.2665], ["Pd", "2a", 0, 0, 0], ["Pd", "4i", 0.2908, 0, 0.8296], ["Cu", "4i", 0.1297, 0, 0.4225]], "relaxed_in": "r²SCAN", "starting_structure": "a calculated one from the Alexandria database"}, "values": {"unscreened_plasma_energy_of_free_electrons_eV": 3.96, "least_unscreened_plasma_energy_over_polarisations_eV": 3.55, "polarisation_of_plasmon_and_onset": "in the direction in which the crystal conducts best", "lowest_plasmon_eV": 9.83, "interband_onset_eV": null, "reflectance_percent": {"450 nm": 46, "550 nm": 47, "633 nm": 49, "650 nm": 50}, "permittivity_at_633_nm": {"ε1": 1.8, "ε2": 16}, "interband_ε2": {"0.5 eV": 54, "0.75 eV": 41, "1 eV": 29, "1.25 eV": 20, "1.5 eV": 18, "2 eV": 15, "3 eV": 15, "5 eV": 8.5}, "colour_CIELAB": {"L*": 74, "a*": 2, "b*": 1, "C*": 2}, "sunlight_absorbed_by_an_opaque_piece_percent": 45, "daylight_through_a_10_nm_film_percent": 29, "width_of_hyperbolic_range_eV": 0.0, "absorption_of_a_small_sphere_in_water_um2_per_um3": {"400 to 700 nm": 15, "700 to 1350 nm": 6.4}, "mean_interband_ε2_from_800_to_2500_nm": 31}, "ground_state": {"method": "r²SCAN", "program": "dft", "energy_above_hull_meV_per_atom": 72, "magnetic_order": "none"}, "notes_on_the_results": {"notes": ["The free electrons' plasma energy is 3.96 eV (4.3 at 35° from a, 4.0 along b and 3.6 at 30° from c). The plasmon is given for light polarised in the direction in which the crystal conducts best. That polarisation's ε₁ first rises through zero at 1.60 eV, but with an ε₂ of 16 that is too damped to count as a plasmon. The lowest zero that is sharp, or has little loss, is the plasmon at 9.83 eV.", "For light polarised in the direction in which the crystal conducts best, the ε₂ of the transitions between bands is already over 1 at 0.3 eV, the lowest energy that is looked at, so no onset is given. A clear window, in which it stays under 1 just above the plasmon, is looked for only where the plasmon lies under 5 eV.", "At 633 nm, by axis, ε is −1.7 + 15i along b, −0.80 + 15i at 39° from c and 7.8 + 17i at 35° from a. Depending on the polarisation, the reflectance runs from 46 to 52%, a contrast of 6 points.", "The absorption of a small sphere of it in water has no strong, clear peak between 0.5 and 5 eV, but rises to 61 μm² per μm³ by 5 eV. The sphere's plasmon needs ε₁ near −3.5 and a small ε₂.", "From 3.07 eV to 4.17 eV, ε₁ is negative for one polarisation and positive for another, and that is the widest of several such stretches. But to count as hyperbolic it has to be larger in size than ε₂ in both, and no such range is 0.05 eV wide. Within that stretch it comes nearest at 3.99 eV, where ε is −1.9 + 15i at 37° from c and 1.6 + 14i at 42° from a."]}, "run_times": {"this_property": ["r²SCAN single point with independent-particle optics (7 atoms, 576 k-points, 117 bands, k·p interpolation between the k-points): 1.9 min on 4 vCPUs (AMD EPYC)."]}}